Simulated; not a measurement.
{"formula": "C8H14O10", "space_group": "P2_1/c", "property": "effective masses", "method": {"name": "r²SCAN+rVV10 without spin–orbit coupling or phonons, as the bare bands' conductivity masses, averaged over each edge's carriers at 300 K", "program": "The DFT code and BoltzTraP2 26.3.1"}, "notes": ["A carrier's mass is the harmonic mean over directions.", "The distance to the next band is the least at one k-point, among the states within 0.1 eV of the edge.", "A density-of-states mass gives the effective density of states at 300 K, and can lie under the conductivity mass where a band isn't parabolic.", "Values are capped at 50 mₑ. A heavier mass is only rough, and the interpolation's noise can make it far too light.", "Coordinates of k are in the reciprocal axes of the conventional cell.", "The remaining notes are on the crystal's structure and ground state.", "In a crystal of molecules, the gap in r²SCAN+rVV10 was typically 35 to 45% narrower than by G₀W₀ in our tests."], "values": {"electron_mass_mₑ": 10, "electron_masses_by_direction_mₑ": {"at 6° from c": 6.2, "at 6° from the normal to the bc plane": 9.1, "along b": "over 50"}, "electron_density_of_states_mass_mₑ": 13, "effective_density_of_conduction_states_at_300_K_per_cm3": 1.2e+21, "conduction_bottom_at": "near k = (0.11, 0.04, −0.48)", "distance_to_the_next_conduction_band_eV": 0.0, "hole_mass_mₑ": 17, "hole_masses_by_direction_mₑ": {"along b": 12, "at 6° from the normal to the bc plane": 18, "at 6° from c": 24}, "hole_density_of_states_mass_mₑ": 15, "effective_density_of_valence_states_at_300_K_per_cm3": 1.4e+21, "valence_top_at": "Γ", "distance_to_the_next_valence_band_eV": 0.0}, "structure": {"cell": {"a": 7.24, "b": 9.16, "c": 8.535, "beta": 110.24}, "sites": [["C", "4e", 0.0534, 0.077, 0.2192], ["C", "4e", 0.0701, 0.5218, 0.4528], ["C", "4e", 0.2129, 0.6408, 0.5467], ["C", "4e", 0.3535, 0.6869, 0.461], ["H", "4e", 0.1503, 0.0751, 0.9375], ["H", "4e", 0.1343, 0.7369, 0.5664], ["H", "4e", 0.1603, 0.0284, 0.4499], ["H", "4e", 0.2355, 0.1743, 0.6567], ["H", "4e", 0.3036, 0.6023, 0.671], ["H", "4e", 0.3363, 0.0207, 0.7035], ["H", "4e", 0.466, 0.1617, 0.542], ["O", "4e", 0.0697, 0.5151, 0.841], ["O", "4e", 0.1327, 0.1968, 0.2426], ["O", "4e", 0.3053, 0.0977, 0.6184], ["O", "4e", 0.3883, 0.6151, 0.3536], ["O", "4e", 0.4387, 0.6873, 0.0157]], "relaxed_in": "r²SCAN+rVV10", "starting_structure": "a measured one from the Crystallography Open Database"}, "ground_state": {"method": "r²SCAN+rVV10", "program": "dft", "energy_above_hull_meV_per_atom": 86, "magnetic_order": "none"}, "notes_on_the_results": {"notes": ["Electrons, whose edge lies at a point near k = (0.11, 0.04, −0.48): 6.18 mₑ at 6° from c, 9.05 at 6° from the normal to the bc plane and 65 along b, with a harmonic mean of 10.4. Their density-of-states mass, with all bands and valleys, is 12.9 mₑ. At the edge's own wavevector, the next band lies 0.02 eV higher. Among the states within 0.1 eV of the edge, that vertical distance falls to zero.", "The remaining notes are on the crystal's structure and ground state.", "Its volume ends 9% smaller than in the measured structure from which it began. The calculation leaves out thermal and zero-point expansion."], "on_the_method": {"known_error": "We have no test on crystals of molecules or on bands as narrow as its electrons' and holes', whose masses depend strongly on the functional, and whose real carriers often hop as small polarons."}}, "run_times": {"this_property": ["r²SCAN+rVV10 single point with band energies, 6 runs (64 atoms, 20 k-points): from 4 s (bands at 1 k-point) to 48 s (bands at 320 k-points) on 16 vCPUs (AMD EPYC), summing to 2.6 min.", "BoltzTraP2, band interpolation and Boltzmann transport (64 atoms, 11 bands, 233 irreducible k-points): 4 s on 4 vCPUs (Intel Xeon).", "Together these used 42 vCPU-minutes."]}}